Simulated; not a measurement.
{"formula": "La2Pd2SbAs", "space_group": "P-6m2", "property": "optical response and colour of a metal", "method": {"name": "r²SCAN", "program": "dft", "known_error": "In our tests on 21 metals, its reflectance near 633 nm missed the measured one by 4 percentage points in the median, but by 19 to 28 in copper, TiN and AuAl₂, and in an earlier test by 38 in VN."}, "notes": ["The spectrum is that of independent particles, without local fields or spin–orbit coupling. The free electrons' damping isn't calculated, but taken as 0.1 eV. The transitions between bands are smeared by 0.1 eV, and their lifetimes, which would smooth peaks and dips, are left out.", "A reflectance is a flat surface's at normal incidence, and the colour is that of its mirror reflection in daylight. They and ε are means over polarisations. The film is free-standing and has that mean ε, and the sunlight is AM1.5G. The sphere is far smaller than the wavelength, and a value for a range is a mean over photon energy. The dip is the lowest clear local minimum from 390 to 750 nm, and its place is only rough.", "r²SCAN misplaces the f levels of La, so the transitions from or to them are unreliable."], "caution": "Some of these results are doubtful; see the notes after them.", "values": {"unscreened_plasma_energy_of_free_electrons_eV": null, "polarisation_of_plasmon_and_onset": "none, as they are those of the mean ε", "lowest_plasmon_eV": null, "interband_onset_eV": null, "reflectance_percent": {"450 nm": 39, "550 nm": 45, "633 nm": 49, "650 nm": 50}, "permittivity_at_633_nm": {"ε1": 4.7, "ε2": 19}, "dip_in_reflectance": {"wavelength_nm": 480, "reflectance_percent": 39}, "interband_ε2": {"0.5 eV": 1.6, "0.75 eV": 1.9, "1 eV": 2.6, "1.25 eV": 12, "1.5 eV": 29, "2 eV": 18, "3 eV": 12, "5 eV": 7.7}, "colour_CIELAB": {"L*": 73, "a*": 3, "b*": 7, "C*": 8}, "sunlight_absorbed_by_an_opaque_piece_percent": 53, "daylight_through_a_10_nm_film_percent": 30, "width_of_hyperbolic_range_eV": 0.0, "absorption_of_a_small_sphere_in_water_um2_per_um3": {"400 to 700 nm": 14, "700 to 1350 nm": 2.2}, "mean_interband_ε2_from_800_to_2500_nm": 8.7}, "structure": {"cell": {"a": 4.52, "c": 8.157}, "sites": [["La", "2g", 0, 0, 0.2398], ["Pd", "1c", "1/3", "2/3", 0], ["Pd", "1f", "2/3", "1/3", 0.5], ["Sb", "1d", "1/3", "2/3", 0.5], ["As", "1e", "2/3", "1/3", 0]], "relaxed_in": "r²SCAN", "starting_structure": "a calculated one from the Open Quantum Materials Database"}, "ground_state": {"method": "r²SCAN", "program": "dft", "energy_above_hull_meV_per_atom": 19, "magnetic_order": "none"}, "notes_on_the_results": {"notes": ["In this method it is a semimetal, whose few free carriers depend on how the Fermi level is smeared. Their plasma energy comes out about 1.2 eV (1.5 across c and 0.6 along c), which is too rough to count as a value, and the plasmon gets none either.", "Up to 8 eV, the mean ε₂ of the transitions between bands has local peaks of 29 at 1.6 eV and 15 at 3.3 eV. It is already over 1 at 0.3 eV, the lowest energy that is looked at, so no onset is given.", "The absorption of a small sphere of it in water has no strong, clear peak between 0.5 and 5 eV, but rises to 54 μm² per μm³ by 5 eV. The sphere's plasmon needs ε₁ near −3.5 and a small ε₂.", "From 4.43 eV to 5.40 eV, ε₁ is negative for one polarisation and positive for another, and that is the widest of several such stretches. But to count as hyperbolic it has to be larger in size than ε₂ in both, and no such range is 0.05 eV wide. Within that stretch it comes nearest at 4.86 eV, where ε is 1.2 + 8.0i across c and −1.0 + 6.8i along c."]}, "run_times": {"this_property": ["r²SCAN single point with independent-particle optics (6 atoms, 600 k-points, 119 bands, k·p interpolation between the k-points): 58 s on 4 vCPUs (AMD EPYC)."]}}